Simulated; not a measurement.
{"formula": "Lu0.25Tb0.75VO4", "space_group": "I4_1/amd", "property": "random alloy", "of": {"alloy": "Lu1-xTbxVO4", "x": 0.75}, "method": {"name": "r²SCAN on a special quasirandom cell of 96 atoms, at 0 K and without the entropy of mixing; the gap is HSE06's without spin–orbit coupling, self-consistent on one k-point, plus what a dense mesh adds in the end members, and with degenerate band edges averaged", "program": "Our DFT code, and icet 4.0 for the arrangement"}, "notes": ["A point with no name holds a band edge of an end member, and in the alloy may lie on a valley's slope.", "In our tests two codes' mixing energies differed by up to 1.3 meV per atom, which here would be 0.04 eV in the interaction parameter.", "Holding 4f in the core leaves false steps in volume: in our tests on insulators it was about 2% too large with Pr or Nd and 1 to 2% too small with Dy to Tm, against about 0.5% too large with La, Y or Lu. So the end members' difference in size, and the mixing energy that comes from it, can be far off where that difference is small.", "The cell holds only 4 Lu atoms, so it is a rough stand-in for a random alloy, above all for the bowing.", "The distances are means over each shared site's 8 nearest atoms.", "Tb is calculated as trivalent, with its 4f electrons held in the core, so their moment and levels are left out. Its PAW file is pslibrary's, regenerated with an added f projector that was set by agreement with VASP.", "Coordinates of k are in the reciprocal axes of the conventional cell."], "caution": "Some of these results are doubtful; see the notes after them.", "structure": {"origin_choice": 2, "cell": {"a": 7.123, "c": 6.272}, "sites": [[{"Lu": 0.25, "Tb": 0.75}, "4a", 0, 0.75, 0.125], ["V", "4b", 0, 0.25, 0.375], ["O", "16h", 0, 0.0658, 0.201]], "relaxed_in": "r²SCAN", "starting_structure": "one between the relaxed LuVO4 and TbVO4, both begun in the structure of LuVO4, which is a measured one from the Crystallography Open Database"}, "values": {"band_gap_eV": 4.49, "band_gap_with_spin_orbit_eV": null, "gap_type": null, "valence_top_at": "Γ", "conduction_bottom_at": "Γ", "gaps_to_the_conduction_edge_at_other_points_eV": {"near k = (0, 0, 0.2)": 4.65}, "bowing_at_this_x_eV": 0.02, "end_members_gaps_in_this_structure_eV": {"LuVO4": 4.48, "TbVO4": 4.49}, "mixing_energy_meV_per_atom": 1.1, "interaction_parameter_eV_per_shared_site": 0.035, "formation_energy_eV_per_atom": -3.293, "density_g_per_cm3": 5.8, "volume_Å3_per_atom": 13.26, "volume_above_vegards_law_percent": 0.0, "mean_nearest_neighbour_distances_Å": {"Lu–O": 2.34, "Tb–O": 2.37}}, "ground_state": {"method": "r²SCAN", "program": "our DFT code", "energy_above_hull_meV_per_atom": 1}, "notes_on_the_results": {"notes": ["Those differ slightly, which adds to the error of any difference between the runs, and can by itself fail a check.", "The direct and indirect gaps are too close to tell which is the smaller.", "The gap with spin–orbit coupling isn't given, since our DFT code can't add it with the PAW data that hold the 4f electrons of Tb in the core.", "The structure is the supercell's average, in LuVO4's symmetry, and the atoms lie up to 0.04 Å from its sites. A learned potential took the relaxation's first steps, and DFT finished it.", "The formation energy is relative to hcp Lu (ferromagnetic in r²SCAN, unlike the real metal; the moments lower that metal by about 25 meV per Lu atom), hcp Tb (taken without spin, though weak 5d moments would lower that metal by about 20 meV per atom in r²SCAN with 4f frozen), bcc V and O₂ molecules.", "Holding 4f in the core leaves false steps in formation energy from one lanthanide to the next. In our tests against measurement, and relative to La₂O₃, the sesquioxides in plain r²SCAN are bound too weakly by 0.4 eV for each Pr, 0.25 for Nd and 0.1 for Sm, and too strongly by up to 0.1 for Tb to Er and 0.2 for Tm. Gd's and Lu's, with 4f in the valence, are 0.15 and 0.2 too weak on that scale. The steps are smaller in alloys. A frozen 4f shell overstates the lanthanides' contraction. In our r²SCAN tests against measured cells, insulators' volumes were typically 2% too large with Pr or Nd and 1 to 2% too small with Dy to Tm, against 0.5% too large with Y, La or Lu. Tb's filled 4f level can really lie above the anions' bands, and narrow the gap greatly. Tb₂O₃'s measured optical gap is 3.8 eV (quoted by Gillen et al., arXiv:1208.0503), while in our test HSE06 gave 5.1 with Tb's 4f shell frozen."], "on_the_method": {"known_error": "In our tests on 35 oxides of early transition metals to which it gave over 4 eV, HSE06's gap was always wider than the measured one, mostly an edge of absorption, by 1.0 eV on average."}}, "run_times": {"this_property": ["Our DFT code, r²SCAN single point, 2 runs (12 atoms): 7 s (4×4×4 k-mesh, spin-polarised) and 7 s (256 k-points) on 4 vCPUs.", "Our DFT code, r²SCAN relaxation (12 atoms, 4×4×4 k-mesh, 5 steps): 8 s on 4 vCPUs (AMD EPYC 9R45).", "Our DFT code, r²SCAN single point with band energies, 2 runs (12 atoms, 4×4×4 k-mesh): 4 s (bands at 4 k-points) and 6 s (bands at 60 k-points) on 4 vCPUs (AMD EPYC).", "The learned potential PET-OMat, first guess at the structure, which DFT may not use (12 atoms): 10 s on 4 vCPUs (AMD EPYC).", "Our DFT code, r²SCAN single point, 4 runs (12 atoms): from 7 s (4×4×4 k-mesh) to 11 s (256 k-points) on 4 vCPUs, summing to 35 s.", "Our DFT code, r²SCAN relaxation (12 atoms, 4×4×4 k-mesh, 6 steps): 12 s on 4 vCPUs (AMD EPYC).", "Our DFT code, r²SCAN relaxation (96 atoms, 2×2×2 k-mesh, 5 steps): 53 s on 16 vCPUs (AMD EPYC).", "Our DFT code, r²SCAN single point with band energies, 3 runs (12 atoms, 4×4×4 k-mesh): from 6 s (bands at 9 k-points) to 12 s (bands at 60 k-points) on 4 vCPUs (AMD EPYC), summing to 25 s.", "Our DFT code, r²SCAN single point with band energies (96 atoms, 1 k-point, bands at 5 k-points): 31 s on 16 vCPUs (AMD EPYC).", "The learned potential PET-OMat, relaxations of the shaken end members, with the choice of their supercell (96 atoms): 2.0 min on 4 vCPUs (AMD EPYC).", "Our DFT code, HSE06 single point with band energies, 2 runs (12 atoms, bands at 2 k-points): 9 s (32 k-points) and 13 s (2×2×2 k-mesh) on 16 vCPUs (AMD EPYC).", "Our DFT code, HSE06 single point with band energies, 2 runs (12 atoms, bands at 2 k-points): 23 s (2×2×2 k-mesh) and 28 s (32 k-points) on 16 vCPUs (AMD EPYC).", "icet and the learned potential PET-OMat, search for a special quasirandom structure, and its relaxation to start DFT from (96 atoms): 34 s on 4 vCPUs (AMD EPYC).", "Our DFT code, HSE06 single point with unfolded bands (96 atoms, 1 k-point, bands at 2 k-points): 8.4 min on 16 vCPUs (AMD EPYC).", "Together these used 3.2 vCPU-hours.", "Its runs, timed or not, include those on its pure end members."]}}